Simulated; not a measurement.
{"formula": "NbB", "space_group": "Cmcm", "property": "relaxed structure and ground state", "method": {"name": "revPBE+D3", "program": "dft", "in_general": "The crystal is relaxed with density functional theory in a plane-wave PAW code, using revPBE+D3, with spin. That is revPBE, a GGA functional, with the D3(BJ) correction for dispersion forces. DFT starts from a learned potential's guess (PET-MAD or PET-OMat) where that lies near the starting structure, and from the starting structure too where the guess goes far. A few collinear magnetic orders are tried wherever a moment survives, and the relaxation keeps the starting symmetry unless such an order lowers it. All this is at 0 K, for perfectly ordered crystals, without zero-point energy, spin–orbit coupling or a Hubbard U."}, "structure": {"cell": {"a": 3.256, "b": 8.624, "c": 3.126}, "sites": [["Nb", "4c", 0, 0.1459, 0.25], ["B", "4c", 0, 0.4412, 0.25]], "relaxed_in": "revPBE+D3", "starting_structure": "a measured one from the Crystallography Open Database", "before_relaxation": {"space_group": "Cmcm", "cell": {"a": 3.298, "b": 8.724, "c": 3.166}, "sites": [["Nb", "4c", 0, 0.146, 0.25], ["B", "4c", 0, 0.444, 0.25]]}}, "values": {"volume_Å3_per_atom": 10.97, "density_g_per_cm3": 7.85, "formation_energy_eV_per_atom": -0.894, "band_gap_eV": 0.0, "magnetic_order": "none"}, "measured": ["Measured at an unlisted temperature: a = 3.298 Å, b = 8.724 Å and c = 3.166 Å (Acta Chemica Scandinavica, 1950; COD 1511254). The relaxed volume is 3.6% smaller. In the measured cell, the relaxed fractional coordinates put every atom within 0.03 Å of its measured place."], "notes_on_the_results": {"notes": ["Relaxed NbB: space group Cmcm, 4 atoms in the primitive cell, 10.97 Å³ per atom, 7.85 g/cm³", "Neighbours: Nb has 7 B (4 at 2.38, 2 at 2.40 and 1 at 2.55 Å) and 10 Nb at 2.88 to 3.26 Å. B has 2 B at 1.86 Å (114° apart) and 7 Nb (4 at 2.38, 2 at 2.40 and 1 at 2.55 Å).", "Formation energy: −0.894 eV per atom, from bcc Nb (space group Im-3m) and α-rhombohedral B (space group R-3m).", "Magnetism: no moments. No lower state came from starting with parallel spins.", "Band gap (revPBE+D3): none, so it is a metal. The density of states at the Fermi level, averaged over about 0.1 eV, is 0.24 per eV per atom."]}, "run_times": {"this_calculation": ["revPBE+D3 single point, 4 runs (4 atoms): from 1 s (672 k-points, light settings) to 7 s (672 k-points, spin-polarised, light settings) on 4 vCPUs, summing to 15 s.", "revPBE+D3 relaxation (4 atoms, 864 k-points, 8 steps): 17 s on 4 vCPUs (Intel Xeon).", "revPBE+D3 relaxation (4 atoms, 4,800 k-points, 5 steps): 12 s on 16 vCPUs (AMD EPYC).", "revPBE+D3 single point with band energies (4 atoms, 972 k-points, bands at 712 k-points): 8 s on 4 vCPUs (Intel Xeon).", "s-dftd3, D3 dispersion energies at several volumes (4 atoms): 1 s on 4 vCPUs (AMD EPYC).", "Together these used 5.9 vCPU-minutes."]}}